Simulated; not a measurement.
{"formula": "K2HgGeSe4", "space_group": "I-42m", "property": "spin–orbit splittings at the band edges", "method": {"name": "r²SCAN with spin–orbit coupling", "program": "dft", "known_error": "In our tests on 11 semiconductors with no atom heavier than tellurium, r²SCAN's split-off energies were typically 5% under the measured ones (in Carrier and Wei, arXiv:cond-mat/0403409), while its gaps are usually too narrow, and its spin splittings have had only one test against measurement (Sakano et al., arXiv:1205.3005)."}, "notes": ["The bands, and so the gap, were made self-consistent with spin–orbit coupling, with no atom moved.", "Coordinates of k are in the reciprocal axes of the conventional cell.", "The remaining notes are on the crystal's structure and ground state.", "The gap in r²SCAN+rVV10 is typically 20 to 30% too narrow, by our tests.", "With spin–orbit coupling a gap in r²SCAN+rVV10 is usually too narrow, so it needn't be nearer the real one than the gap without."], "values": {"r²SCAN_gap_without_the_coupling_eV": 1.79, "r²SCAN_gap_with_the_coupling_eV": 1.68, "valence_top_at": "Γ", "conduction_bottom_at": "zone-boundary point k = (1, 0, 0)", "valence_spin_splitting_meV": 0, "valence_spin_splitting_coefficient_α_eV_Å": 0.07, "conduction_spin_splitting_meV": 0, "conduction_spin_splitting_coefficient_α_eV_Å": "under 0.05"}, "structure": {"cell": {"a": 7.938, "c": 6.873}, "sites": [["K", "4c", 0, 0.5, 0], ["Hg", "2a", 0, 0, 0], ["Ge", "2b", 0, 0, 0.5], ["Se", "8i", 0.1667, 0.1667, 0.2851]], "relaxed_in": "r²SCAN+rVV10", "starting_structure": "a calculated one, made by putting other elements into a structure from the Materials Project or the Crystallography Open Database and relaxing it with the learned potential PET-OMat"}, "ground_state": {"method": "r²SCAN+rVV10", "program": "dft", "energy_above_hull_meV_per_atom": 0, "magnetic_order": "none"}, "notes_on_the_results": {"notes": ["Without the coupling, neither edge is a threefold level that lies clear of the other bands, so no split-off energy is given.", "Spins at the valence edge: the band's two branches lie within 1 meV of each other. Near Γ they part by 2αk, with a linear coefficient α of 0.07 eV Å across [0 0 1] and next to nothing along it. The two branches carry next to no spin.", "Spins at the conduction edge: the band's two branches lie within 1 meV of each other. Near the zone-boundary point k = (1, 0, 0) they have no splitting that is linear in k, or one with a coefficient under 0.05 eV Å."]}, "run_times": {"this_property": ["r²SCAN single point, 2 runs (8 atoms): 10 s (45 k-points) and 15 s (192 k-points) on 4 vCPUs (Intel Xeon).", "r²SCAN single point with band energies, 3 runs (8 atoms, 45 k-points): from 7 s (bands at 22 k-points) to 8 s (bands at 30 k-points) on 4 vCPUs (AMD EPYC), summing to 23 s.", "r²SCAN+SOC single point with band energies (8 atoms, 45 k-points, with a search for the band edges over many further k-points): 16 s on 16 vCPUs (AMD EPYC).", "Together these used 7.5 vCPU-minutes."]}}